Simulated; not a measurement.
{"formula": "ScZrAuZn", "space_group": "Pmm2", "property": "electric field gradients and quadrupole couplings", "method": {"name": "r²SCAN", "program": "dft", "known_error": "These runs use the DFT code's usual PAW data, as the ground state did."}, "notes": ["The gradients are for atoms at rest. Vzz is the tensor's principal value of largest size. A coupling is the size of eQVzz/h, for the isotope's tabulated quadrupole moment Q (Stone, IAEA, INDC(NDS)-0833, 2021). A site's number counts its element's sites in the structure's order.", "Spin–orbit coupling is left out, which can move the gradients at and beside Au. In our tests it moved some heavy elements' by next to nothing, and Bi's in Bi₂Se₃ by over half.", "The gradients are those of the magnetic state, whose order, uneven filling of the orbitals or slight distortion can give a site a gradient or an asymmetry that the structure's symmetry forbids. Where it makes a site's atoms differ, the largest is given. An NQR line leaves out the hyperfine field of that order, which would split it.", "The remaining notes are on the crystal's structure and ground state.", "r²SCAN can give a metal moments that are too large, or that the real one lacks, and can choose the wrong order."], "caution": "Some of these results are doubtful; see the notes after them.", "structure": {"cell": {"a": 3.343, "b": 6.745, "c": 6.742}, "sites": [["Sc", "2g", 0, 0.2409, 0], ["Zr", "2g", 0, 0.2663, 0.4891], ["Au", "1c", 0.5, 0, 0.7386], ["Au", "1d", 0.5, 0.5, 0.7869], ["Zn", "1c", 0.5, 0, 0.2603], ["Zn", "1d", 0.5, 0.5, 0.2239]], "relaxed_in": "r²SCAN", "starting_structure": "a calculated one from the Alexandria database"}, "values": {"sites": {"Sc": {"Vzz_1e21_V_per_m2": -0.65, "asymmetry": 0.07, "isotope": "45Sc", "quadrupole_coupling_size_MHz": 3.46, "highest_NQR_line_MHz": 0.741}, "Zr": {"Vzz_1e21_V_per_m2": 1.04, "asymmetry": 0.68, "isotope": "91Zr", "quadrupole_coupling_size_MHz": 4.44, "highest_NQR_line_MHz": 1.24}, "Au1": {"Vzz_1e21_V_per_m2": -10.5, "asymmetry": 0.39, "Vzz_axis": "along c (towards a neighbouring Zn)", "isotope": "197Au", "quadrupole_coupling_size_MHz": 139, "highest_NQR_line_MHz": 71.0}, "Au2": {"Vzz_1e21_V_per_m2": -23.5, "asymmetry": 0.09, "Vzz_axis": "along c (towards a neighbouring Zn)", "isotope": "197Au", "quadrupole_coupling_size_MHz": 311, "highest_NQR_line_MHz": 156}, "Zn1": {"Vzz_1e21_V_per_m2": 2.37, "asymmetry": 0.4, "isotope": "67Zn", "quadrupole_coupling_size_MHz": 7.0, "highest_NQR_line_MHz": 2.04}, "Zn2": {"Vzz_1e21_V_per_m2": -0.96, "asymmetry": 0.46, "isotope": "67Zn", "quadrupole_coupling_size_MHz": 2.82, "highest_NQR_line_MHz": 0.815}}}, "ground_state": {"method": "r²SCAN", "program": "dft", "energy_above_hull_meV_per_atom": 69, "magnetic_order": "antiferromagnetic", "kind_of_order_is_decided_in_this_method": false}, "notes_on_the_results": {"notes": ["By Löwdin's projections in the DFT code, Au1's d orbitals hold 9.57 electrons, and dxy + dx²−y² − (dxz + dyz)/2 − dz² is +0.01, with z along the axis of Vzz; Au2's d orbitals hold 9.56 electrons, and dxy + dx²−y² − (dxz + dyz)/2 − dz² is 0.00, with z along the axis of Vzz. These counts move charge from anions to cations, so they compare only between sites with like neighbours, and to about 0.03 electron. A positive imbalance makes Vzz more positive, but uneven p orbitals, which aren't counted, often outweigh it.", "The gradient at Au1 and Au2 is less sure than the known error says. Those of linear gold(I) were 11 to 38% too small, and those of square-planar gold(III) up to 1.9 mm/s off, most of all where the measured one is near zero.", "At Sc, Zr, Zn1 and Zn2, a coarser mesh of k-points may change the gradient by up to a quarter, or by 0.04 × 10²¹ V/m² where it is small.", "The remaining notes are on the crystal's structure and ground state.", "The crystal's relaxation began in space group P4mm with 4 atoms in the primitive cell, and didn't keep that symmetry.", "The magnetic order is undecided, since the lowest states are too close to rank with confidence."]}, "run_times": {"this_property": ["r²SCAN single point with electric field gradients (16 atoms, 600 k-points, spin-polarised): 5.5 min on 16 vCPUs (Intel Xeon).", "r²SCAN single point with electric field gradients on a coarser k-mesh as a check (16 atoms, 288 k-points, spin-polarised): 6.3 min on 16 vCPUs (Intel Xeon).", "r²SCAN single point (16 atoms, 768 k-points, spin-polarised): 3.6 min on 16 vCPUs (AMD EPYC).", "Together these used 4.1 vCPU-hours."]}}